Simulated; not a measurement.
{"material": "amorphous Sb₂₅Ag₇Ge₇Se₆₁", "nominal_atomic_percent": {"Ag": 7.0, "Ge": 7.0, "Sb": 25.0, "Se": 61.0}, "how_its_cells_were_made": "The learned potential PET-MAD-S 1.6 cooled 6 melts of about 100 atoms (starting temperature 1100 to 1200 K) at 8.5 to 9.5 K/ps, under 1 GPa and with its pressure corrected to DFT's, to 45% of their starting temperature, and then to 300 K in a few ps. VASP, in r²SCAN+rVV10 without spin, then relaxed each glass's atoms and volume at 0 K. The melts were cooled under a load, which was chosen to bring six trial glasses near their measured densities. So fast a quench leaves more disorder than a real glass has, and the composition may really crystallise or unmix.", "cell": "Number 3 of 6. One cell's values scatter about the glass's.", "atoms_in_the_cell": {"Ag": 7, "Ge": 7, "Sb": 25, "Se": 61}, "structure": {"method": "A learned potential's quench, last relaxed in r²SCAN+rVV10 by our DFT code.", "cubic_cell_side_angstrom": 14.194, "positions_angstrom": {"Ag": [[3.66, 7.35, 9.44], [4.45, 10.18, 10.08], [10.17, 9.28, 4.57], [10.59, 1.55, 4.81], [0.64, 2.31, 9.54], [9.44, 10.31, 8.41], [1.79, 1.93, 5.75]], "Ge": [[11.87, 7.46, 6.89], [7.46, 11.62, 5.08], [9.92, 4.38, 7.26], [1.5, 3.67, 2.17], [0.79, 9.74, 11.66], [4.53, 7.71, 5.46], [7.3, 8.53, 10.92]], "Sb": [[14.05, 9.31, 4.37], [12.26, 4.45, 2.4], [11.08, 6.69, 13.95], [7.39, 11.16, 13.41], [1.21, 0.28, 0.46], [10.79, 12.59, 1.94], [13.57, 13.1, 4.87], [1.58, 6.02, 6.0], [12.24, 8.47, 10.1], [6.18, 13.43, 8.16], [0.63, 12.76, 9.24], [10.99, 3.87, 11.33], [3.2, 12.8, 6.25], [9.92, 13.59, 12.18], [4.43, 3.83, 8.24], [4.35, 0.11, 11.44], [7.81, 8.71, 2.43], [0.51, 4.38, 12.76], [1.95, 9.76, 1.49], [6.93, 3.34, 5.39], [4.21, 3.24, 0.12], [7.55, 5.49, 0.65], [8.94, 2.03, 2.44], [4.91, 13.53, 1.5], [9.84, 0.95, 8.84]], "Se": [[13.87, 13.3, 12.89], [4.09, 5.49, 4.83], [13.13, 6.65, 1.37], [10.26, 4.13, 4.98], [8.29, 6.48, 11.68], [13.69, 10.55, 2.09], [11.88, 0.04, 13.82], [13.79, 2.98, 0.77], [2.39, 0.4, 8.98], [2.97, 5.27, 10.73], [2.29, 11.5, 11.01], [1.83, 3.79, 7.64], [13.49, 6.04, 7.75], [9.32, 6.49, 2.31], [5.76, 9.34, 12.53], [2.58, 5.33, 0.91], [4.93, 11.25, 7.52], [2.94, 12.6, 0.05], [1.55, 7.74, 3.25], [9.13, 1.8, 11.64], [10.48, 4.13, 14.11], [2.82, 8.15, 7.07], [0.2, 3.92, 4.11], [1.16, 11.42, 7.07], [8.46, 12.52, 7.27], [13.36, 0.66, 6.77], [7.75, 0.98, 4.52], [1.6, 8.41, 13.44], [9.17, 9.94, 10.95], [5.87, 0.7, 13.67], [9.89, 11.79, 4.28], [6.67, 4.74, 11.29], [12.0, 7.51, 4.48], [4.86, 9.65, 4.1], [12.71, 6.1, 11.88], [4.67, 5.65, 12.31], [6.71, 3.43, 2.1], [3.24, 2.07, 2.35], [11.33, 13.39, 10.03], [4.78, 2.11, 6.27], [3.19, 11.31, 4.02], [5.83, 7.26, 1.52], [5.35, 2.23, 10.21], [9.17, 9.66, 0.39], [13.23, 2.47, 11.53], [6.89, 7.34, 5.6], [12.22, 0.38, 3.04], [7.82, 3.46, 7.9], [12.69, 10.37, 11.85], [11.99, 9.73, 7.65], [8.04, 9.35, 6.24], [5.84, 11.13, 1.33], [6.04, 8.24, 9.01], [2.28, 2.02, 12.82], [0.66, 8.26, 9.84], [8.72, 13.97, 1.09], [9.82, 6.69, 7.83], [6.42, 12.81, 10.64], [11.51, 3.08, 8.53], [1.55, 14.15, 4.06], [11.08, 14.03, 6.72]]}}, "density": {"method": "The volume that VASP's r²SCAN+rVV10 gave after the learned potential's quench.", "known_error": "It was about 4% under the measured density in 32 chalcogenide glasses and films.", "g_per_cm3": 5.3}, "thermal_conductivity": {"method": "Calculated by the harmonic theory of Allen and Feldman, in r²SCAN+rVV10 without spin, by our plane-wave PAW DFT code. That relaxed the cell's atoms again at its volume, to 0.003 eV/Å, and found its force constants by perturbation theory, at 420 eV and Γ. They were interpolated to 4×4×4 wavevectors, with the long-ranged forces of the Born charges. A mode's diffusivity sums its couplings to the others by the heat flux, and we gave that sum's delta function a Gaussian's standard deviation of 0.34 meV, which is four spacings of the lower half of the modes. The modes have Bose–Einstein statistics, and the structure is frozen at every temperature. Anharmonicity, the long free paths of sound waves, any electrons' heat and a film's interfaces are left out.", "known_error": "It usually reads low, and it failed its check on changes. For about 35 chalcogenide glasses and films at room temperature, it gave a median of about 0.75 of the measured value, and 0.6 to 1.15 for eight in ten. Most bulk selenides read about 0.7, as did Ge₂Sb₂Te₅, the best-measured film, while one laboratory's films and two Te-rich glasses mostly read high. It followed the changes among bulk Ge–Ga–Se glasses, but among like tellurides it did worse than assuming none. Other temperatures are unchecked, and many such glasses soften or crystallise below 600 K.", "at_300_k_w_per_m_k": 0.175, "along_x_y_and_z_at_300_k_w_per_m_k": [0.173, 0.155, 0.197], "by_temperature_w_per_m_k": {"100 K": 0.158, "150 K": 0.168, "200 K": 0.172, "250 K": 0.174, "300 K": 0.175, "400 K": 0.176, "500 K": 0.177, "600 K": 0.177}}, "dielectric_response": {"method": "Perturbation theory in r²SCAN+rVV10 by our DFT code, on one shifted k-point, with the ions' part from the harmonic modes at Γ. One soft mode can dominate that part in a cell.", "known_error": "These weren't checked against measurements, and defect levels in a quenched cell's gap can inflate them. In 99 chalcogenide cells the electronic constant was a median 6% above that of a method in VASP, and the static one 9%.", "electronic_dielectric_constant": 10.4, "static_dielectric_constant": 24.0, "mean_born_charges_e": {"Ag": 0.98, "Ge": 2.59, "Sb": 3.42, "Se": -1.81}}, "run_times": ["r²SCAN+rVV10 relaxation, perturbation theory with a field and Allen–Feldman sums in our DFT code (100 atoms): 4,400 s on 16 vCPUs (AMD EPYC)."]}